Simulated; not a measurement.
{"formula": "ScVO4", "space_group": "Cmcm", "property": "point defect", "of": {"defect": "Mg on Sc's site"}, "method": {"name": "HSE06 supercell at one k-point, with the atoms held where r²SCAN left them after a search in PBEsol, and corrected for its size", "program": "VASP 6.6.1, with our DFT code for the band gap and the permittivities, and pydefect 0.10.1 for the correction", "known_error": "Only two deep acceptors' levels were checked, which were 0.06 and 0.13 eV deeper than measured; it binds localised holes less deeply than our study in r²SCAN, by up to 2 eV in the widest gaps."}, "notes": ["Charges from +1 to −1 were calculated, in a supercell of 72 atoms whose images lie 9.5 Å apart. There, at one mean-value k-point, away from Γ, VASP relaxed ten defect structures with PBEsol, and then, with r²SCAN, the best at each charge that the defect held. A relaxation stops, often at its first step in the second functional, once it is predicted to gain under 4 meV more in the first or 8 meV in the second, and that gain is counted. One that runs out of steps may have up to 50 meV left. The size correction (after Kumagai and Oba) uses a static permittivity of 12.6 to 14.8 by axis.", "This Mg has no valence electron left to give once the defect's charge is −1, so at +1 the further holes are on the host's atoms. Only the nearest neighbours are listed, so longer bonds may be left out.", "The remaining notes are on the crystal's structure and ground state.", "In our tests on thirteen oxides of pentavalent V, the gap in r²SCAN was from 13% narrower than the measured one to 30% wider, and more often wider."], "caution": "Some of these results are doubtful; see the notes after them.", "values": {"host_band_gap_eV": 4.63, "stable_charges": [1, 0, -1], "transition_levels": [{"charges": "+1/0", "above_valence_band_eV": 0.73, "below_conduction_band_eV": 3.9}, {"charges": "0/-1", "above_valence_band_eV": 0.77, "below_conduction_band_eV": 3.86}]}, "structure": {"cell": {"a": 5.682, "b": 8.43, "c": 6.518}, "sites": [["Sc", "4a", 0, 0, 0], ["V", "4c", 0, 0.3599, 0.25], ["O", "8f", 0, 0.2449, 0.0433], ["O", "8g", 0.24, 0.9752, 0.25]], "relaxed_in": "r²SCAN", "starting_structure": "a calculated one from the Open Quantum Materials Database"}, "ground_state": {"method": "r²SCAN", "program": "our DFT code", "energy_above_hull_meV_per_atom": 13, "magnetic_order": "none"}, "notes_on_the_results": {"notes": ["VASP then ran HSE06 on three of the defect's structures and on the perfect cell, with the atoms held. Those are the states that were stable in r²SCAN or might become so, and the hybrid hasn't tested any other charge. The valence-band top is the perfect cell's highest level, moved by r²SCAN's step from its k-point to the true top, and the gap of 4.6 eV is HSE06's by our DFT code.", "As the Fermi level rises through the gap, the defect's charge goes from +1 to 0, then −1. (+1/0) lies 0.73 eV above the valence-band top and 3.90 eV below the conduction-band bottom. (0/−1) lies 0.77 eV above the valence-band top and 3.86 eV below the conduction-band bottom.", "Counting from the valence-band top, the study from r²SCAN's energies, in the same gap, has (+1/0) unsettled at 0.29 eV; (0/−1) at 0.92 eV. That study's energy at a charge of 0 isn't plain r²SCAN's, whose self-interaction tends to spread a carrier. The trapped hole's energy is taken from its orbital, as calculated in the same structure without that carrier.", "At a charge of −1, it has 6 O at 2.06 to 2.16 Å, where Sc had 6 O at 2.08 to 2.14 Å. At a charge of 0, with one unpaired electron and 69% of the atoms' spin on one O, it has 6 O at 2.01 to 2.16 Å, where Sc had 6 O at 2.08 to 2.14 Å. At a charge of +1, it has 5 O at 1.96 to 2.24 Å, where Sc had 6 O at 2.08 to 2.14 Å (of which 1 O is now 2.39 Å away), and lies 0.4 Å off the site, and one O atom has moved 1.3 Å off its site, and two O have formed a bond of 1.48 Å.", "At a charge of 0, HSE06 leaves a force of 1.3 eV/Å, net of any in the perfect cell, on an atom, so that state might gain up to some tenths of an eV by relaxing. With self-interaction taken out, the study in r²SCAN traps a hole 0.92 eV from the valence-band top, at a charge of 0. Methods can differ by half an eV or more on such a carrier, even on one structure.", "The charge 0 is stable by only 0.02 eV, which is within this method's error, so it may not be stable at all. In the study in r²SCAN, the last hole at a charge of +1 is bound hardly more deeply, if at all, than one that traps itself in the perfect crystal, which gains 0.45 eV with its self-interaction avoided. So it may belong or pass to the host, and that charge may not be stable. In such a compound of V, HSE06's gap may be too wide as well as too narrow, and the levels' depths err with it.", "The remaining notes are on the crystal's structure and ground state.", "The crystal lies 13 meV per atom above another structure of this formula, a measured one (COD 4501809) in space group I4_1/amd."]}, "run_times": {"this_property": ["Our DFT code, r²SCAN single point (12 atoms, 60 k-points): 7 s on 4 vCPUs (AMD EPYC).", "Our DFT code, HSE06 single point with band energies (12 atoms, 45 k-points, bands at 5 k-points): 53 s on 16 vCPUs (AMD EPYC).", "Our DFT code, r²SCAN single point with band energies (12 atoms, 180 k-points, bands at 4 k-points): 8 s on 4 vCPUs (AMD EPYC).", "Our DFT code, r²SCAN DFPT Γ-point phonons, permittivity and Born charges with their ground state (12 atoms, 60 k-points, further k-points of its own for the field's response): 19 s on 16 vCPUs (AMD EPYC).", "pydefect, finite-size charge corrections, 18 runs: 2 to 4 s each on 4 vCPUs, summing to 47 s.", "Its runs, timed or not, include those on the perfect crystal, and the semilocal search for the defect's structures."]}}